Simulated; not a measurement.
{"formula": "Fe5Pt", "space_group": "P4/mmm", "property": "magnetic ground state among collinear orders", "method": {"name": "r²SCAN", "program": "dft", "known_error": "On metals of V to Ni other than oxides and halides in our tests, it told rightly whether a magnet has a net moment or is an antiferromagnet in 82 of 96, made strong magnets' net moments 14% too large on average, and gave moments to 13 of 22 that have no magnetic order. Its competing phases and elements may have used one too. Put on one zero, their energies agreed within 0.13 meV per atom in nine of ten, but about one magnetic run in fifty ended in another state."}, "notes": ["The moments are spins alone, and a site's is that within a sphere whose radius is about 0.4 of its atom's shortest bond.", "A label such as Fe1 counts that element's sites, in the structure's order.", "The values with spin–orbit coupling rest on a further run, with no atom moved and the spins started along c. All the others leave it out.", "Moments that are too large can reverse the polarisation's sign, as they do in iron.", "r²SCAN puts the magnetic metals Cr, Fe and Co too low in energy beside many of their compounds, so one that has been made can seem unstable, most of all where that element is among its competing phases.", "In our tests r²SCAN made most magnetic metals' net moments too large, a few by over half. A weak moment can be several times too large, and even a large one may not be real."], "caution": "Some of these results are doubtful; see the notes after them.", "structure": {"cell": {"a": 2.889, "c": 8.983}, "sites": [["Fe", "1a", 0, 0, 0], ["Fe", "2g", 0, 0, 0.3143], ["Fe", "2h", 0.5, 0.5, 0.1589], ["Pt", "1d", 0.5, 0.5, 0.5]], "relaxed_in": "r²SCAN", "starting_structure": "a calculated one from the Alexandria database"}, "values": {"magnetic_order": "ferromagnetic", "kind_of_order_is_decided_in_this_method": true, "net_moment_μB_per_formula_unit": 14.62, "magnetisation_T": 2.27, "site_moments_μB": {"Fe1": 2.85, "Fe2": 3.13, "Fe3": 2.77, "Pt": 0.56}, "spin_polarisation_at_fermi_level_percent": -52, "with_spin_orbit": {"sizes_of_spin_moments_μB": {"Fe": {"from": 2.79, "to": 3.14}, "Pt": 0.56}, "net_spin_moment_μB_per_formula_unit": 14.72}, "without_it_on_the_same_k_points": {"sizes_of_spin_moments_μB": {"Fe": {"from": 2.8, "to": 3.15}, "Pt": 0.56}, "net_spin_moment_μB_per_formula_unit": 14.74}, "list_of_orders": [{"order": "parallel spins", "energy_meV_per_magnetic_atom": 0}, {"order": "spins opposed in none of the Fe2–Fe3 pairs at 2.47 Å, none of the Fe1–Fe3 pairs at 2.49 Å, none of the Fe3–Fe3 pairs at 2.86 Å and all of the Fe2–Fe2 pairs at 3.34 Å", "energy_meV_per_magnetic_atom": 15.4}, {"order": "spins opposed in none of the Fe2–Fe3 pairs at 2.47 Å, half of the Fe1–Fe3 pairs at 2.49 Å, all of the Fe3–Fe3 pairs at 2.86 Å and all of the Fe2–Fe2 pairs at 3.34 Å", "energy_meV_per_magnetic_atom": 152}, {"order": "spins opposed in all of the Fe2–Fe3 pairs at 2.47 Å, none of the Fe1–Fe3 pairs at 2.49 Å, none of the Fe3–Fe3 pairs at 2.86 Å and all of the Fe2–Fe2 pairs at 3.34 Å", "energy_meV_per_magnetic_atom": 315}]}, "ground_state": {"method": "r²SCAN", "program": "dft", "energy_above_hull_meV_per_atom": 33}, "notes_on_the_results": {"notes": ["By their coarse meshes of k-points, the list's energies can be several meV off.", "The polarisation is averaged over about 0.1 eV, and is negative since it favours the minority spin.", "The crystal lies 33 meV per atom above another structure of this formula, one from Alexandria in space group Cmmm.", "This is the lowest state found from 28 collinear starts. The list's distances and energies, per Fe, are from rougher runs with fewer k-points, on the structure relaxed from parallel spins. With the two compared states relaxed and with the full k-points, the best other state lies 14.4 meV per Fe higher. The list leaves out further states, from +250 up."]}}